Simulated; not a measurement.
{"formula": "Cs2Pu2F7", "space_group": "Cmmm", "property": "band gap", "method": {"name": "HSE06, without phonons or spin–orbit coupling", "program": "dft", "known_error": "In our tests HSE06 left no gap in two magnets that are measured to have one of about 1 eV or more."}, "notes": ["The calculation keeps the crystal's symmetry, so it could miss a gap that needs orbitals or charges to order, or atoms to pair.", "The remaining notes are on the crystal's structure and ground state.", "A partly filled 5f shell has several states in r²SCAN, and a calculation can end in one that is up to 0.1 eV per atom above the lowest, with another gap and another ranking of the magnetic orders. In our tests, r²SCAN's volumes for metals with moments on plutonium ran from 6% too small to 10% too large.", "The ground state's moments on plutonium are the spins alone, without the orbital moments that spin–orbit coupling brings. The real moments on plutonium, and their order, may be quite different, and in many such metals they vanish.", "DFT can miss strong correlation in the 5f bands of plutonium, so the real states at the Fermi level may be quite different.", "Without a U, r²SCAN can turn an insulating oxide or halide with moments into a metal.", "r²SCAN can give a metal moments that are too large, or that the real one lacks, and can choose the wrong order."], "caution": "The crystal's structure or ground state is in some doubt; see the notes after the results.", "values": {"band_gap_eV": 0.0}, "structure": {"cell": {"a": 7.949, "b": 8.779, "c": 6.764}, "sites": [["Cs", "4g", 0.2615, 0, 0], ["Pu", "4j", 0, 0.2249, 0.5], ["F", "2c", 0.5, 0, 0.5], ["F", "4k", 0, 0, 0.2921], ["F", "8m", 0.25, 0.25, 0.2953]], "relaxed_in": "r²SCAN", "starting_structure": "a calculated one from the Alexandria database"}, "ground_state": {"method": "r²SCAN", "program": "dft", "energy_above_hull_meV_per_atom": 51, "band_gap_eV": 0.0, "band_gap_with_spin_orbit_eV": 0.0, "magnetic_order": "ferromagnetic", "kind_of_order_is_decided_in_this_method": false}, "notes_on_the_results": {"notes": ["It isn't counted as a half-metal in HSE06: the minority spin has a gap of 7.76 eV, but the Fermi level lies at or beyond its upper edge.", "The remaining notes are on the crystal's structure and ground state.", "The magnetic order is undecided, since the lowest states are too close to rank with confidence."]}, "run_times": {"this_property": ["HSE06 single point with band energies, 2 runs (11 atoms, 64 k-points, bands at 7 k-points, spin-polarised): 7.3 to 20 min each on 16 vCPUs (Intel Xeon).", "PBEsol+U single point, 3 runs (11 atoms, 3×3×3 k-mesh, spin-polarised): 11 to 20 s each on 4 vCPUs (Intel Xeon), summing to 44 s.", "PBEsol+U search for the lowest filling of the orbitals (11 atoms, 3×3×3 k-mesh, spin-polarised, light settings): 75 s on 4 vCPUs (Intel Xeon).", "Together these used 7.5 vCPU-hours."]}}